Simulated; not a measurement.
{"formula": "Sr2MnRh3Ge4", "space_group": "P-4m2", "property": "relaxed structure and formation energy", "method": {"name": "r²SCAN", "program": "dft", "known_error": "On magnetic metals in our tests, it missed measured formation enthalpies by 0.08 eV per atom and volumes by 2% on average. Its competing phases and elements may have used any of our builds. Put on one zero, their energies agreed within 0.13 meV per atom in nine of ten, but about one magnetic run in fifty ended in another state."}, "notes": ["A learned potential took the relaxation's first steps, and DFT finished it. No distortion of lower symmetry was looked for, except any that an order of spins or orbitals brings, so the crystal may be unstable against one.", "The hull is built from a list of measured and predicted phases of these elements, in the same method. Most of those were relaxed by a learned potential and then loosely by DFT, which in a few left the potential's cell as it was.", "In our tests the cohesive energies of 22 transition metals missed by 0.4 eV per atom on average, and a compound carries its elements' errors in proportion.", "The states at the Fermi level are averaged over about 0.1 eV.", "A label such as Rh1 counts that element's sites, in the structure's order.", "Our list of phases has no other structure of this formula, so none was compared.", "r²SCAN can give a metal moments that are too large, or that the real one lacks, and can choose the wrong order."], "caution": "Some of these results are doubtful; see the notes after them.", "values": {"formation_energy_eV_per_atom": -0.636, "energy_above_hull_meV_per_atom": 131, "cohesive_energy_eV_per_atom": 4.5, "band_gap_eV": 0.0, "states_at_fermi_level_per_eV_per_atom": 0.66, "unenhanced_sommerfeld_coefficient_mJ_per_K2_per_mol_of_atoms": 1.55, "density_g_per_cm3": 7.21, "volume_Å3_per_atom": 19.1, "magnetic_order": "ferromagnetic", "kind_of_order_is_decided_in_this_method": false, "net_moment_μB_per_formula_unit": 3.08, "dimensions_of_bonding": 3, "is_polar": false, "nearest_neighbours_Å": {"Rh–Ge": 2.49, "Mn–Ge": 2.53, "Sr–Ge": 3.29}, "neighbours": {"Sr": "8 Ge (4 at 3.29 and 4 at 3.34 Å), 6 Rh (4 at 3.30 and 2 at 3.39 Å) and 2 Mn at 3.39 Å [1 more Ge at 3.98 Å]", "Mn": "4 Ge at 2.53 Å, 4 Rh at 3.03 Å and 4 Sr at 3.39 Å", "Rh1": "4 Ge at 2.53 Å, 4 Mn at 3.03 Å and 4 Sr at 3.39 Å", "Rh2": "5 Ge (4 at 2.49 and 1 at 2.58 Å) and 4 Sr at 3.30 Å", "Ge1 and Ge2": "4 Rh at 2.49 Å, 4 Ge at 3.03 Å and 4 Sr at 3.34 Å", "Ge3": "2 Mn at 2.53 Å, 3 Rh (2 at 2.53 and 1 at 2.58 Å) and 4 Sr at 3.29 Å"}, "shortest_distances_of_other_pairs_Å": {"Rh–Rh": 3.94}, "lowest_mixture_of_other_formulas": [{"formula": "SrRh2Ge2", "space_group": "I4/mmm", "share_of_atoms": 0.75, "formation_energy_eV_per_atom": -0.85, "structure_is_from": "the Materials Project"}, {"formula": "SrMn2Ge2", "space_group": "I4/mmm", "share_of_atoms": 0.25, "formation_energy_eV_per_atom": -0.521, "structure_is_from": "the Materials Project"}], "energy_above_that_mixture_meV_per_atom": 131}, "structure": {"cell": {"a": 4.29, "c": 10.38}, "sites": [["Sr", "2g", 0, 0.5, 0.2532], ["Mn", "1a", 0, 0, 0], ["Rh", "1b", 0.5, 0.5, 0], ["Rh", "2g", 0, 0.5, 0.6213], ["Ge", "1c", 0.5, 0.5, 0.5], ["Ge", "1d", 0, 0, 0.5], ["Ge", "2g", 0, 0.5, 0.8699]], "relaxed_in": "r²SCAN", "before_relaxation": {"source": "a calculated one from the Alexandria database", "space_group": "P-4m2", "cell": {"a": 4.303, "c": 10.404}, "sites": [["Sr", "2g", 0, 0.5, 0.2511], ["Mn", "1a", 0, 0, 0], ["Rh", "1b", 0.5, 0.5, 0], ["Rh", "2g", 0, 0.5, 0.6236], ["Ge", "1c", 0.5, 0.5, 0.5], ["Ge", "1d", 0, 0, 0.5], ["Ge", "2g", 0, 0.5, 0.8731]]}}, "notes_on_the_results": {"notes": ["The formation energy is relative to fcc Sr (ferromagnetic in r²SCAN, unlike the real metal; the moments lower that metal by about 8 meV per Sr atom), antiferromagnetic δ-Mn (lower in r²SCAN than its usual form), fcc Rh and diamond Ge.", "The magnetic order is undecided, since the lowest states are too close to rank with confidence."]}, "run_times": {"relaxation_and_ground_state": ["The learned potential PET-OMat, first guess at the structure, which DFT may not use (10 atoms): 6 s on 4 vCPUs (AMD EPYC).", "r²SCAN single point, 6 runs (10 atoms, spin-polarised): from 20 s (64 k-points) to 32 s (216 k-points, light settings) on 4 vCPUs (Intel Xeon), summing to 2.4 min.", "r²SCAN single point, 11 runs (spin-polarised): from 11 s (20 atoms, 100 k-points, light settings) to 65 s (40 atoms, 54 k-points, light settings) on 16 vCPUs, summing to 5.5 min.", "r²SCAN relaxation, 2 runs (spin-polarised): 19 s (10 atoms, 196 k-points, 6 steps) and 32 s (20 atoms, 108 k-points, 4 steps) on 16 vCPUs (AMD EPYC).", "r²SCAN relaxation (20 atoms, 108 k-points, spin-polarised, 5 steps): 15 min on 16 vCPUs (Intel Xeon).", "r²SCAN single point, 2 runs (20 atoms, 240 k-points, spin-polarised): 2.8 to 8.8 min each on 16 vCPUs.", "r²SCAN single point with band energies (10 atoms, 512 k-points, bands at 126 k-points, spin-polarised): 28 s on 16 vCPUs (AMD EPYC).", "Together these used 9.0 vCPU-hours."]}}